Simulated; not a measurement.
{"material": "amorphous SiO₂/largely crystalline HfO₂ with an oxide layer of 50% Mg and 50% Po, at 10.9×10¹⁴ cations/cm²", "family": "thinner and thicker dipole layers between amorphous silica and largely crystalline hafnia", "design": {"dopant": "Mg", "codopant": "Po", "share": 50, "cations": 12}, "added_cations_1e14_per_cm2": {"Mg": 5.44, "Po": 5.44}, "method": "Learned potentials made this structure. NEP89 quenched the two films, and PET-MAD relaxed them, and then, with every mass set to 25 u, melted the middle of the stack at 5000 K, held it at 3200 K for 4.5 ps, cooled it to 1400 K in 9 ps and then to 100 K, and relaxed it. r²SCAN at 500 eV (PAW, Γ point, dipole correction) then relaxed it for up to 12 steps, towards 0.12 eV/Å. Atoms tagged 0 stayed where the potentials put them, and those tagged 2 moved as one body. The undoped stacks' and crystalline oxides' values were calculated beforehand in the DFT code, with the same PAW files. A threshold shift is the vacuum step of a blank, which is the same stack with a layer of HfO₂, less this stack's. The blank's layer has as many cations as this one. What HSE06 adds to the blank is taken from a blank with eight. No cell was tested for whether bonds still join the silica to the hafnia.", "check_against_measurements": "At this dose the method failed its check. With La, Al and Y, mean shifts from the blank were 0.37 V off, where predicting no shift gives 0.29, though the three came out in the measured order. From the stack with no layer, which wasn't the check's zero, they were 0.20 V off. The measured values were interpolated or scaled from other doses, and the other elements and quantities are unchecked at this one. Measured with Mg alone, in other stacks: −0.2 V (Ritzenthaler et al., ICICDT 2015) and −0.5 V (Sato et al., VLSI Symposium 2008), both at unknown doses. No measured shift was compared for Po.", "limits": "There is no silicon channel, gate metal or fixed charge, and the layer was put at the interface by hand. The potentials have no explicit long-range electrostatics. PET-MAD's energies favour large dipoles more than r²SCAN's do, so it probably exaggerates differences between layers. The slab's free faces can set its gap. The melt's height is fixed by an assumed volume for each oxide, which the added thickness mostly repeats.", "note": "This is one small glass. Its step scatters from glass to glass by 0.6 to 1.2 V, depending on the layer, so only the mean of many is a prediction. A state's shares are as the DFT code divides it among the atoms, and another division would give other shares.", "zero_of_the_shifts": "The blank only adds HfO₂ to HfO₂, which should shift nothing, yet its vacuum step lies 0.41 ± 0.05 V from that of the stack with no layer, for an unknown cause. So the zero of these shifts is unsure by about that much, and those from the blank were mostly more negative than the measured ones.", "threshold_shift_of_all_cells_V": {"mean": -0.661, "standard_error": 0.072, "cells": 127, "mean_from_the_stack_with_no_layer": -0.252}, "r2SCAN": {"vacuum_step_hafnia_less_silica_eV": -1.793, "slab_gap_eV": 3.321, "highest_filled_state_shares": {"O": 0.95, "Si": 0.03, "Hf": 0.0, "Mg": 0.01, "Po": 0.01}, "lowest_empty_state_shares": {"O": 0.47, "Si": 0.0, "Hf": 0.07, "Mg": 0.01, "Po": 0.44}, "threshold_shift_V": 0.079, "largest_force_left_eV_per_angstrom": 0.165, "dopants": {"Mg": {"effective_coordination_number": 4.72, "oxygen_bond_angstrom": 2.054, "share_of_its_oxygens_on_Si": 0.37, "share_of_its_oxygens_on_Hf": 0.59}, "Po": {"effective_coordination_number": 3.88, "oxygen_bond_angstrom": 2.105, "share_of_its_oxygens_on_Si": 0.24, "share_of_its_oxygens_on_Hf": 0.48}}, "Si_O_Si_bridges": 41, "oxygens_on_one_Si": 14, "O_O_bonds": 0}, "structure_from_the_learned_potentials": {"cell_angstrom": [10.5, 10.5, 30.0], "elements": "O Si Si O O Si Si O O Si O O O O O O Si Si O O O O O Si O O O O O Si O O Si Si Si O O O O O Si O Si O O Si O Si O O O O O O Si Si Si O Si O Si O O O O O Si Si Si O O O O O O O Hf O O Hf Hf O Hf O Hf O O Hf O O O Hf O O Hf O Hf O O Hf O O O O Hf O O O Hf Hf O O O Hf O Hf O Hf O O O Hf O Hf O Hf O O O Hf O O Hf O O Hf O Hf O O O Hf O O Mg O Mg O O O O O O O Po O Po Po Mg O Po Po Mg O Mg Po O Mg O O O O O O", "tags": "011101101001001000001100111100000101100011010011010001100011010011011000122121121211212112122221111211222212211222212111211221121211122122112122111111111111111111111111111111", "positions_angstrom": [[3.617, 1.126, 7.385], [10.499, 2.874, 10.846], [6.647, 1.507, 10.98], [7.641, 0.743, 9.957], [2.63, 7.328, 5.559], [8.464, 4.562, 12.442], [2.47, 2.083, 12.568], [6.095, 4.151, 5.796], [9.279, 5.142, 13.785], [1.507, 3.139, 6.181], [9.418, 0.23, 6.013], [1.704, 8.298, 9.868], [2.141, 4.634, 5.942], [0.182, 6.115, 6.005], [6.211, 2.878, 10.17], [10.441, 2.784, 5.849], [6.279, 2.517, 5.986], [1.749, 6.162, 6.335], [7.219, 9.412, 6.864], [8.988, 1.961, 7.935], [2.845, 0.522, 12.085], [10.238, 4.035, 9.731], [2.459, 2.173, 5.285], [8.832, 9.543, 6.965], [7.337, 1.55, 12.45], [5.298, 0.666, 11.164], [8.605, 8.303, 15.456], [0.522, 6.262, 10.781], [9.32, 8.074, 6.569], [2.61, 7.685, 8.654], [4.846, 8.746, 6.326], [6.202, 2.205, 7.585], [6.778, 5.261, 6.786], [3.089, 4.004, 15.912], [9.443, 6.507, 6.941], [10.133, 1.433, 10.21], [9.084, 10.289, 13.302], [1.699, 2.822, 7.776], [9.465, 6.393, 8.572], [7.808, 2.2, 5.534], [0.721, 7.861, 11.06], [5.213, 7.136, 11.275], [3.26, 8.761, 6.102], [1.237, 8.079, 12.595], [5.09, 1.649, 5.269], [9.194, 1.832, 6.311], [3.093, 1.372, 9.754], [3.782, 0.305, 10.775], [9.324, 9.931, 8.464], [8.59, 5.539, 11.105], [3.969, 6.852, 8.968], [2.619, 8.9, 7.58], [6.53, 4.688, 8.286], [9.559, 3.294, 12.15], [7.972, 0.918, 13.831], [3.077, 2.262, 8.412], [6.088, 8.315, 7.232], [6.265, 6.781, 6.741], [9.79, 5.582, 9.972], [1.473, 2.82, 11.463], [3.602, 1.123, 5.755], [1.533, 1.902, 13.903], [8.343, 5.433, 6.442], [1.749, 6.509, 7.942], [3.657, 0.113, 16.184], [8.997, 1.89, 14.686], [5.746, 3.326, 8.663], [9.03, 0.876, 9.161], [4.863, 7.896, 9.93], [5.972, 8.356, 8.864], [3.092, 10.142, 5.252], [4.138, 3.494, 8.513], [1.386, 4.561, 18.875], [0.262, 7.939, 22.725], [0.311, 9.69, 24.679], [4.362, 6.36, 20.377], [1.677, 9.689, 23.205], [9.136, 6.425, 17.642], [1.483, 9.778, 21.065], [6.925, 2.682, 23.223], [8.15, 6.026, 19.311], [5.514, 0.937, 22.735], [8.992, 5.478, 15.852], [1.22, 2.651, 20.958], [9.517, 4.433, 24.315], [6.731, 9.669, 21.113], [8.369, 9.686, 24.745], [7.668, 2.692, 19.452], [4.468, 7.207, 17.794], [8.037, 4.432, 22.936], [7.226, 7.919, 19.245], [6.925, 6.183, 23.223], [3.112, 9.687, 24.739], [8.371, 6.186, 24.745], [1.676, 2.688, 23.202], [6.824, 6.122, 21.117], [5.7, 7.872, 20.646], [3.811, 1.144, 18.876], [0.502, 1.569, 18.501], [6.929, 9.684, 23.218], [5.637, 9.78, 17.543], [4.364, 9.238, 20.003], [5.555, 2.682, 24.695], [5.51, 4.432, 22.737], [1.675, 6.189, 23.204], [2.791, 7.939, 22.921], [9.728, 6.484, 20.438], [8.04, 7.934, 22.931], [9.515, 7.935, 24.315], [0.381, 4.573, 20.565], [9.088, 4.099, 19.837], [5.511, 7.928, 22.736], [8.37, 2.682, 24.748], [9.518, 0.936, 24.314], [5.556, 6.181, 24.695], [0.66, 7.956, 20.514], [0.26, 4.438, 22.723], [7.872, 9.934, 19.366], [8.825, 1.16, 20.249], [7.004, 4.175, 12.79], [0.313, 2.688, 24.68], [0.289, 0.852, 20.392], [2.788, 2.593, 16.669], [4.258, 4.436, 24.317], [5.555, 9.685, 24.686], [9.63, 1.816, 16.727], [1.655, 6.138, 21.092], [2.794, 0.936, 22.919], [3.794, 3.955, 19.608], [4.259, 7.935, 24.317], [4.552, 4.12, 15.205], [7.017, 5.511, 16.064], [2.982, 5.824, 18.924], [2.79, 4.441, 22.921], [0.311, 6.186, 24.681], [5.136, 6.118, 15.86], [0.265, 0.942, 22.723], [4.26, 0.935, 24.315], [1.833, 4.399, 14.961], [6.658, 4.532, 19.055], [8.042, 0.935, 22.928], [5.366, 4.534, 20.626], [3.113, 2.688, 24.731], [3.113, 6.189, 24.736], [2.328, 2.699, 18.73], [5.181, 6.081, 13.733], [10.478, 3.188, 14.108], [3.394, 5.182, 17.026], [6.857, 0.363, 14.832], [9.947, 3.721, 16.164], [0.351, 0.094, 16.062], [7.0, 8.546, 12.639], [6.397, 2.77, 21.083], [3.981, 9.262, 10.26], [10.081, 8.76, 16.754], [5.748, 7.983, 15.279], [3.649, 9.068, 18.047], [8.96, 8.334, 13.001], [2.074, 0.97, 15.5], [7.991, 2.357, 17.537], [5.024, 1.301, 17.201], [5.092, 8.018, 13.243], [5.19, 0.666, 20.624], [3.77, 2.963, 12.71], [6.942, 9.34, 15.997], [1.643, 6.356, 14.008], [6.498, 0.992, 19.137], [5.178, 4.1, 13.274], [3.153, 7.214, 14.956], [1.874, 7.614, 18.928], [9.822, 9.339, 19.745], [0.229, 6.838, 15.405], [9.737, 8.572, 11.054], [8.523, 10.091, 17.387]]}, "structure_after_r2SCAN": {"cell_angstrom": [10.5, 10.5, 30.0], "elements": "O Si Si O O Si Si O O Si O O O O O O Si Si O O O O O Si O O O O O Si O O Si Si Si O O O O O Si O Si O O Si O Si O O O O O O Si Si Si O Si O Si O O O O O Si Si Si O O O O O O O Hf O O Hf Hf O Hf O Hf O O Hf O O O Hf O O Hf O Hf O O Hf O O O O Hf O O O Hf Hf O O O Hf O Hf O Hf O O O Hf O Hf O Hf O O O Hf O O Hf O O Hf O Hf O O O Hf O O Mg O Mg O O O O O O O Po O Po Po Mg O Po Po Mg O Mg Po O Mg O O O O O O", "tags": "011101101001001000001100111100000101100011010011010001100011010011011000122121121211212112122221111211222212211222212111211221121211122122112122111111111111111111111111111111", "positions_angstrom": [[3.617, 1.126, 7.385], [10.475, 2.897, 10.763], [6.633, 1.523, 10.928], [7.62, 0.74, 9.924], [2.63, 7.328, 5.559], [8.459, 4.653, 12.355], [2.474, 2.127, 12.426], [6.095, 4.151, 5.796], [9.358, 5.265, 13.612], [1.507, 3.139, 6.181], [9.418, 0.23, 6.013], [1.737, 8.293, 9.883], [2.141, 4.634, 5.942], [0.182, 6.115, 6.005], [6.198, 2.904, 10.169], [10.441, 2.784, 5.849], [6.279, 2.517, 5.986], [1.749, 6.162, 6.335], [7.219, 9.412, 6.864], [8.988, 1.961, 7.935], [2.841, 0.53, 12.053], [10.225, 4.04, 9.639], [2.459, 2.173, 5.285], [8.832, 9.543, 6.965], [7.333, 1.706, 12.367], [5.308, 0.657, 11.15], [8.714, 8.286, 15.183], [0.534, 6.241, 10.759], [9.32, 8.074, 6.569], [2.61, 7.685, 8.654], [4.846, 8.746, 6.326], [6.202, 2.205, 7.585], [6.778, 5.261, 6.786], [3.092, 4.054, 15.603], [9.443, 6.507, 6.941], [10.114, 1.43, 10.201], [9.074, 10.337, 13.043], [1.699, 2.822, 7.776], [9.465, 6.393, 8.572], [7.808, 2.2, 5.534], [0.68, 7.852, 10.998], [5.191, 7.109, 11.288], [3.26, 8.761, 6.102], [1.089, 8.113, 12.563], [5.09, 1.649, 5.269], [9.194, 1.832, 6.311], [3.105, 1.352, 9.739], [3.794, 0.296, 10.758], [9.324, 9.931, 8.464], [8.57, 5.586, 11.006], [3.969, 6.852, 8.968], [2.619, 8.9, 7.58], [6.53, 4.688, 8.286], [9.527, 3.364, 12.044], [8.03, 0.984, 13.658], [3.077, 2.262, 8.412], [6.088, 8.315, 7.232], [6.265, 6.781, 6.741], [9.8, 5.58, 9.927], [1.47, 2.869, 11.334], [3.602, 1.123, 5.755], [1.524, 1.994, 13.741], [8.343, 5.433, 6.442], [1.749, 6.509, 7.942], [3.764, 0.187, 15.792], [9.085, 1.951, 14.455], [5.746, 3.326, 8.663], [9.019, 0.87, 9.144], [4.874, 7.876, 9.924], [5.972, 8.356, 8.864], [3.092, 10.142, 5.252], [4.138, 3.494, 8.513], [1.343, 4.583, 18.492], [0.199, 7.996, 22.296], [0.248, 9.747, 24.25], [4.276, 6.384, 20.067], [1.614, 9.745, 22.776], [9.23, 6.584, 17.394], [1.443, 9.813, 20.649], [6.863, 2.738, 22.794], [8.109, 6.092, 18.964], [5.451, 0.993, 22.306], [9.148, 5.557, 15.651], [1.181, 2.7, 20.568], [9.454, 4.489, 23.886], [6.634, 9.721, 20.684], [8.306, 9.743, 24.316], [7.645, 2.753, 19.061], [4.678, 7.143, 17.541], [7.974, 4.488, 22.507], [7.202, 7.978, 18.849], [6.863, 6.239, 22.794], [3.049, 9.743, 24.31], [8.308, 6.242, 24.316], [1.614, 2.744, 22.773], [6.771, 6.182, 20.685], [5.601, 7.929, 20.184], [3.849, 1.241, 18.464], [0.53, 1.596, 18.156], [6.866, 9.74, 22.789], [5.689, 9.786, 17.141], [4.301, 9.24, 19.441], [5.493, 2.738, 24.266], [5.447, 4.488, 22.308], [1.612, 6.245, 22.775], [2.729, 7.996, 22.492], [9.68, 6.516, 20.113], [7.977, 7.99, 22.502], [9.453, 7.991, 23.886], [0.322, 4.614, 20.164], [9.06, 4.158, 19.389], [5.448, 7.984, 22.307], [8.307, 2.738, 24.319], [9.455, 0.992, 23.884], [5.493, 6.237, 24.266], [0.631, 8.001, 20.089], [0.197, 4.494, 22.294], [7.834, 9.982, 18.99], [8.796, 1.205, 19.854], [6.981, 4.43, 12.788], [0.25, 2.744, 24.251], [0.257, 0.895, 20.023], [2.719, 2.668, 16.342], [4.196, 4.492, 23.888], [5.492, 9.741, 24.257], [9.702, 1.866, 16.434], [1.63, 6.182, 20.636], [2.731, 0.993, 22.49], [3.77, 4.01, 19.185], [4.196, 7.992, 23.888], [4.66, 4.072, 15.089], [7.162, 5.5, 15.909], [2.894, 5.869, 18.614], [2.727, 4.497, 22.492], [0.249, 6.242, 24.252], [5.29, 6.047, 15.764], [0.202, 0.998, 22.294], [4.197, 0.991, 23.886], [1.952, 4.535, 14.54], [6.619, 4.582, 18.639], [7.98, 0.991, 22.499], [5.33, 4.585, 20.214], [3.05, 2.744, 24.302], [3.05, 6.246, 24.307], [2.348, 2.722, 18.366], [4.623, 6.181, 13.723], [10.606, 3.38, 13.912], [3.298, 5.323, 16.646], [6.923, 0.404, 14.659], [10.08, 3.802, 15.935], [0.413, 0.1, 15.804], [6.93, 8.691, 12.476], [6.379, 2.838, 20.669], [4.001, 9.235, 10.31], [10.147, 8.803, 16.531], [5.928, 7.882, 15.034], [3.728, 8.964, 17.394], [8.897, 8.385, 12.798], [2.108, 0.982, 15.249], [8.025, 2.38, 17.166], [5.102, 1.315, 16.856], [5.083, 8.141, 13.149], [5.083, 0.659, 20.14], [3.799, 2.973, 12.546], [7.075, 9.331, 15.739], [1.944, 6.712, 14.044], [6.467, 1.05, 18.721], [5.12, 4.21, 13.097], [2.995, 7.978, 15.188], [1.824, 7.673, 18.464], [9.79, 9.363, 19.332], [0.366, 6.877, 15.288], [9.714, 8.555, 10.885], [8.547, 10.118, 17.054]]}, "run_times": ["melt and quench of 2 cells with the learned potential PET-MAD, 64 runs (174 atoms): 2,159 to 5,844 s each on 4 vCPUs (AMD EPYC, Intel Xeon).", "r²SCAN relaxation, 128 runs (174 atoms): 508 to 2,954 s each on 16 vCPUs (AMD EPYC, Intel Xeon).", "HSE06 single point, 4 runs (174 atoms): 959 to 1,443 s each on 16 vCPUs (AMD EPYC)."]}